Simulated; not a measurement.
{"formula": "GeSeS", "space_group": "Pmm2", "property": "second-order optical susceptibility", "method": {"name": "r²SCAN perturbation theory to third order, for the electrons at low frequency with the ions held, on the structure from r²SCAN+rVV10", "program": "The DFT code, with our own scripts for the figures over directions", "known_error": "The error of these figures isn't known, since our tests against measurement counted no such run."}, "notes": ["The response has local fields but no excitons, and keeps r²SCAN's own gap, which is about 0.4 eV on its k-mesh, though a mesh can miss the band edges."], "caution": "Some of these results are doubtful; see the notes after them.", "structure": {"cell": {"a": 3.516, "b": 3.622, "c": 5.722}, "sites": [["Ge", "1a", 0, 0, 0], ["Se", "1b", 0, 0.5, 0.265], ["S", "1c", 0.5, 0, 0.7539]], "relaxed_in": "r²SCAN+rVV10", "starting_structure": "a calculated one from the Alexandria database"}, "values": {"powder_d_pm_per_V": null, "largest_d_with_pump_and_harmonic_polarised_alike_pm_per_V": null}, "ground_state": {"method": "r²SCAN+rVV10", "program": "dft", "energy_above_hull_meV_per_atom": 50, "magnetic_order": "none"}, "notes_on_the_results": {"notes": ["This run failed a check, so its figures are only in these notes, as calculated, and aren't given as values. In r²SCAN+rVV10 the gap is only 0.27 eV, under our limit of 0.3 eV, below which a response of third order may be far off. In r²SCAN+rVV10 the least direct gap is only 0.27 eV, under our limit of 0.7 eV, below which a response of third order depends strongly on the gap, and may not be converged.", "d = χ⁽²⁾/2 in pm/V, with x, y and z along a, b and c: d₃₁ = −23.4, d₃₂ = +13.3, d₃₃ = +1.18, and symmetry gives the rest.", "Kurtz and Perry's root mean square over orientations, as for a powder, is 16.3 pm/V. With the pump and its harmonic polarised alike, d reaches 26.8 pm/V, at θ = 55° from z and φ = 0° from x.", "The electrons' refractive index at low frequency is 2.523 for light polarised along a, 2.663 along b and 2.312 along c. Miller's ratio, the powder's d over the cube of the mean susceptibility of 5.27, is 0.111 pm/V. The run bounds its own numerical error at 0.04 pm/V in an entry of d.", "The remaining notes are on the crystal's structure and ground state.", "The crystal's relaxation began in space group P1 with 3 atoms in the primitive cell, and ended within 0.03 Å of the higher symmetry of space group Pmm2.", "In r²SCAN+rVV10, a gap as narrow as this crystal's is often half the real one, or less."]}, "run_times": {"this_property": ["r²SCAN DFPT Raman tensors and χ⁽²⁾ with their ground state (3 atoms, 196 k-points, 1,152-point k-mesh for the density and further k-points of its own for the field's response): 4.8 min on 16 vCPUs (AMD EPYC)."]}}